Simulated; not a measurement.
{"formula": "La2Pt3Al4Si", "space_group": "P-4m2", "property": "plasma frequency and Fermi velocity", "method": {"name": "r²SCAN", "program": "The DFT code and BoltzTraP2 26.3.1", "known_error": "In our tests on 28 metals, its plasma frequencies missed the measured ones by 13% in the median and were mostly too high, most of all in the magnets Fe and FeSn, at 1.7 and 2.6 times the measured."}, "notes": ["BoltzTraP2 interpolated the bands from 660 irreducible k-points. The sums over the Fermi surface are at 300 K, without spin–orbit coupling. The plasma frequency is Drude's, unscreened. All electrons are taken to have one mean free path λ, which isn't calculated. Correlations that make electrons heavier are left out."], "values": {"plasma_frequency_eV": 3.93, "rms_fermi_velocity_1e5_m_per_s": 4.75, "resistivity_times_mean_free_path_1e-16_ohm_m2": 16.5, "lowest_plasma_frequency_eV": 1.9, "highest_plasma_frequency_eV": 4.62, "resistivity_times_mean_free_path_along_best_axis_1e-16_ohm_m2": 12.2, "resistivity_times_mean_free_path_along_worst_axis_1e-16_ohm_m2": 54.8}, "structure": {"cell": {"a": 4.347, "c": 10.321}, "sites": [["La", "2g", 0, 0.5, 0.2461], ["Pt", "1a", 0, 0, 0], ["Pt", "2g", 0, 0.5, 0.6281], ["Al", "1c", 0.5, 0.5, 0.5], ["Al", "1d", 0, 0, 0.5], ["Al", "2g", 0, 0.5, 0.8683], ["Si", "1b", 0.5, 0.5, 0]], "relaxed_in": "r²SCAN", "starting_structure": "a calculated one from the Alexandria database"}, "ground_state": {"method": "r²SCAN", "program": "dft", "energy_above_hull_meV_per_atom": 74, "magnetic_order": "none"}, "notes_on_the_results": {"notes": ["The plasma frequency is 4.62 eV in the ab plane and 1.90 along c, with a root mean square of 3.93. On their own k-mesh, these sums have 0.51 states per eV and atom at the Fermi level.", "The resistivity times λ is 12.2 × 10⁻¹⁶ Ω m² in the ab plane and 54.8 along c, with a harmonic mean of 16.5."]}, "run_times": {"this_property": ["r²SCAN single point with band energies (10 atoms, 256 k-points, bands at 50 k-points): 15 s on 4 vCPUs (AMD EPYC).", "r²SCAN single point with band energies, 6 runs (10 atoms, 256 k-points): from 10 s (bands at 115 k-points) to 25 s (bands at 660 k-points) on 16 vCPUs (AMD EPYC), summing to 1.8 min.", "BoltzTraP2, band interpolation and Boltzmann transport, 4 runs (10 atoms, 7 bands): from 4 s (115 irreducible k-points) to 7 s (660 irreducible k-points) on 4 vCPUs (AMD EPYC), summing to 20 s.", "Together these used 31 vCPU-minutes."]}}